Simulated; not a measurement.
{"formula": "Ti(PO4)F", "space_group": "C2/c", "property": "refractive index and optical absorption", "method": {"name": "r²SCAN by independent particles, moved to HSE06's gap, without excitons, local fields, phonons or spin–orbit coupling", "program": "dft", "known_error": "In our tests on 54 crystals with direct gaps over 1.2 eV, it missed the refractive index measured below the gap by 3% on average, while Abbe numbers were about a quarter too high, and absorption near the edge was often only half the measured."}, "notes": ["The onsets share the error of HSE06's gap. In our tests on 35 oxides of early transition metals to which it gave over 4 eV, HSE06's gap was always wider than the measured one, mostly an edge of absorption, by 1.0 eV on average.", "Coordinates of k are in the reciprocal axes of the conventional cell.", "The remaining notes are on the crystal's structure and ground state.", "In a wide-gap oxide of Ti, V, Nb, Ta, Mo or W, the gap in r²SCAN is typically 0 to 15% below the measured edge of absorption, by our tests."], "values": {"refractive_index_at_long_wavelengths": 1.88, "electronic_permittivity": 3.52, "refractive_index_at_589_nm": 1.93, "refractive_index_at_589_nm_by_polarisation": {"at 58° from a": 1.8, "along b": 1.98, "at 29° from c": 2.01}, "birefringence_at_long_wavelengths": 0.184, "birefringence_at_589_nm": 0.216, "abbe_number": 21, "onset_of_direct_absorption_at_1_per_μm_eV": 4.48, "onset_above_band_gap_eV": 0.18, "onset_of_direct_absorption_at_10_per_μm_eV": 4.61, "direct_absorption_at_589_nm_per_μm": 0, "efficiency_of_an_ideal_solar_cell_0.5_μm_thick_by_direct_absorption_percent": 0.0}, "structure": {"cell": {"a": 7.334, "b": 7.123, "c": 7.317, "beta": 118.73}, "sites": [["Ti", "4c", 0.25, 0.25, 0], ["P", "4e", 0, 0.1286, 0.25], ["O", "8f", 0.1034, 0.2538, 0.1567], ["O", "8f", 0.1644, -0.0027, 0.9199], ["F", "4e", 0, 0.6685, 0.25]], "relaxed_in": "r²SCAN", "starting_structure": "a calculated one from the Materials Project"}, "ground_state": {"method": "r²SCAN", "program": "dft", "energy_above_hull_meV_per_atom": 0, "magnetic_order": "none"}, "notes_on_the_results": {"notes": ["Every transition is moved up by 1.29 eV, which makes the least direct gap 4.42 eV, as in HSE06. The band gap in HSE06 is 4.30 eV, and without phonons nothing is absorbed between the two.", "The transition across r²SCAN's least direct gap, at the zone-boundary point k = (0.5, 0.5, −0.5), is forbidden or nearly so: its Kane energy 2|p|²/m is under 0.01 eV. The first transition at that point whose mean Kane energy is 1 eV or more lies 2.94 eV higher.", "Some polarisation reaches 1 per μm at 4.44 eV, and at 4.72 eV all of them do, a spread of 0.28 eV. The first polarisation lies at 29° from c and the last at 52° from a, 84° apart.", "Up to 11 eV, the mean ε₂, smoothed, has peaks of 6.6 at 5.2 eV, 2.5 at 6.3 eV, 2.0 at 9.0 eV and 2.0 at 10.4 eV."]}, "run_times": {"this_property": ["HSE06 single point with band energies (14 atoms, 45 k-points, bands at 6 k-points): 16 s on 16 vCPUs (AMD EPYC).", "r²SCAN single point with independent-particle optics, 2 runs (14 atoms, 128 k-points): 12 s (1 k-point for the optics, 32 empty bands) and 5.8 min (49 empty bands) on 4 vCPUs (AMD EPYC).", "Together these used 28 vCPU-minutes."]}}